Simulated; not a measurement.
{"formula": "Cu2GaAlO2(AsO4)2", "space_group": "P2_1", "property": "refractive index and optical absorption", "method": {"name": "r²SCAN by independent particles, moved to HSE06's gap, without excitons, local fields, phonons or spin–orbit coupling", "program": "dft", "known_error": "We have no test on magnets, and in our tests on 54 other crystals with direct gaps over 1.2 eV, it missed the refractive index measured below the gap by 3% on average."}, "notes": ["The onsets share the error of HSE06's gap. In our tests on nine magnetic oxides of copper, HSE06's gap was always wider than the measured one, by 1.4 eV on average.", "Coordinates of k are in the reciprocal axes of the conventional cell.", "The remaining notes are on the crystal's structure and ground state.", "r²SCAN can choose the wrong magnetic order, or give one to a crystal that really has none."], "caution": "Some of these results are doubtful; see the notes after them.", "structure": {"cell": {"a": 5.699, "b": 10.233, "c": 7.365, "beta": 100.43}, "sites": [["Cu", "2a", 0.1624, 0, 0.4628], ["Cu", "2a", 0.3383, 0.2798, 0.5412], ["Ga", "2a", 0.187, 0.8177, 0.1434], ["Al", "2a", 0.3116, 0.4645, 0.8552], ["As", "2a", 0.1703, 0.7506, 0.7219], ["As", "2a", 0.3257, 0.5282, 0.2734], ["O", "2a", 0.0179, 0.422, 0.7601], ["O", "2a", 0.0947, 0.18, 0.378], ["O", "2a", 0.1183, 0.8486, 0.8933], ["O", "2a", 0.1269, 0.6463, 0.1941], ["O", "2a", 0.2104, 0.4441, 0.4327], ["O", "2a", 0.2908, 0.833, 0.5636], ["O", "2a", 0.3592, 0.6302, 0.8079], ["O", "2a", 0.3754, 0.4366, 0.0951], ["O", "2a", 0.409, 0.0991, 0.6279], ["O", "2a", 0.4928, 0.8639, 0.2382]], "relaxed_in": "r²SCAN", "starting_structure": "a calculated one from the Materials Project"}, "values": {"refractive_index_at_long_wavelengths": 1.7, "electronic_permittivity": 2.89, "refractive_index_at_589_nm": 1.73, "refractive_index_at_589_nm_by_polarisation": {"at 38° from a": 1.66, "at 48° from c": 1.74, "along b": 1.77}, "birefringence_at_long_wavelengths": 0.089, "birefringence_at_589_nm": 0.103, "abbe_number": 39, "onset_of_direct_absorption_at_1_per_μm_eV": 4.44, "onset_above_band_gap_eV": 0.03, "onset_of_direct_absorption_at_10_per_μm_eV": 4.55, "direct_absorption_at_589_nm_per_μm": 0, "efficiency_of_an_ideal_solar_cell_0.5_μm_thick_by_direct_absorption_percent": 0.0}, "ground_state": {"method": "r²SCAN", "program": "dft", "energy_above_hull_meV_per_atom": 0, "magnetic_order": "antiferromagnetic"}, "notes_on_the_results": {"notes": ["Every transition is moved up by 2.52 eV, which makes the least direct gap 4.42 eV, as in HSE06. That is also its band gap, to within 0.02 eV.", "The transition across r²SCAN's least direct gap, at the zone-boundary point k = (0, 0.5, 0.5), is forbidden or nearly so: its Kane energy 2|p|²/m is under 0.01 eV. No transition at that point up to 3.0 eV higher has a mean Kane energy of 1 eV.", "The polarisations' onsets lie close together: their spread, from where one reaches 1 per μm to where all do, is 0.04 eV.", "Up to 11 eV, the mean ε₂, smoothed by 0.1 eV, has peaks of 1.5 at 4.7 eV, 1.5 at 7.0 eV, 1.6 at 8.5 eV and 1.6 at 9.2 eV.", "The shift exceeds the gap that it corrects, so the strength of the absorption near the edge is uncertain. Where that absorption is strong, the index is uncertain too, even at long wavelengths. In a magnet one shift for all transitions is crude, and those within an ion's own shell, which colour many such crystals, are missing. Local fields, which are strong in a molecule or a molecular ion, would lower the index most along its bonds, and can halve the birefringence.", "The remaining notes are on the crystal's structure and ground state.", "Without a U, the gap in r²SCAN of a compound with moments on an open d shell can be several times too narrow."]}, "run_times": {"this_property": ["HSE06 single point with band energies (32 atoms, 20 k-points, bands at 6 k-points, spin-polarised): 1.7 min on 16 vCPUs (AMD EPYC).", "r²SCAN single point with independent-particle optics (32 atoms, 90 k-points, 236 bands, k·p interpolation between the k-points, spin-polarised): 4.0 min on 16 vCPUs (AMD EPYC).", "r²SCAN single point with independent-particle optics (32 atoms, 90 k-points, 1 k-point for the optics, 45 empty bands, spin-polarised): 3.1 min on 16 vCPUs (AMD EPYC).", "Together these used 2.4 vCPU-hours."]}}